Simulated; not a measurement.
{"formula": "Sc3Ni2In3", "space_group": "P-62m", "property": "relaxed structure and formation energy", "method": {"name": "r²SCAN", "program": "dft", "known_error": "On alloys and other crystals with few anions or none in our tests, it missed measured formation enthalpies by 0.05 eV per atom and volumes by 1.5% on average. Its competing phases and elements may have used one too. Put on one zero, their energies agreed within 0.13 meV per atom in nine of ten, but about one magnetic run in fifty ended in another state."}, "notes": ["A learned potential took the relaxation's first steps, and DFT finished it. No distortion of lower symmetry was looked for, except any that an order of spins or orbitals brings, so the crystal may be unstable against one.", "The hull is built from a list of measured and predicted phases of these elements, in the same method. Most of those were relaxed by a learned potential and then loosely by DFT, which in a few left the potential's cell as it was.", "In our tests the cohesive energies of 22 transition metals missed by 0.4 eV per atom on average, and a compound carries its elements' errors in proportion.", "The states at the Fermi level are averaged over about 0.1 eV.", "The formation energy is relative to hcp Sc (ferromagnetic in r²SCAN, unlike the real metal; the moments lower that metal by about 40 meV per Sc atom), ferromagnetic fcc Ni and tetragonal In.", "Our list of phases has no other structure of this formula, so none was compared."], "values": {"formation_energy_eV_per_atom": -0.535, "energy_above_hull_meV_per_atom": 20, "cohesive_energy_eV_per_atom": 4.11, "band_gap_eV": 0.0, "states_at_fermi_level_per_eV_per_atom": 0.55, "unenhanced_sommerfeld_coefficient_mJ_per_K2_per_mol_of_atoms": 1.29, "density_g_per_cm3": 6.54, "volume_Å3_per_atom": 18.95, "magnetic_order": "none", "dimensions_of_bonding": 3, "is_polar": false, "nearest_neighbours_Å": {"Sc–Ni": 2.74, "Ni–In": 2.8}, "neighbours": {"Sc": "4 Ni at 2.74 Å, 6 In (2 at 2.96 and 4 at 3.13 Å) and 2 Sc at 3.35 Å", "Ni": "6 Sc at 2.74 Å and 3 In at 2.80 Å", "In": "2 Ni at 2.80 Å, 6 Sc (2 at 2.96 and 4 at 3.13 Å) and 4 In (2 at 3.02 and 2 at 3.35 Å)"}, "shortest_distances_of_other_pairs_Å": {"Ni–Ni": 3.35}, "lowest_mixture_of_other_formulas": [{"formula": "Sc3Ni2In4", "space_group": "P-6", "share_of_atoms": 0.562, "formation_energy_eV_per_atom": -0.542, "structure_is_from": "our own calculations"}, {"formula": "Sc5Ni2In4", "space_group": "Pbam", "share_of_atoms": 0.344, "formation_energy_eV_per_atom": -0.594, "structure_is_from": "the Materials Project"}, {"formula": "ScNi2", "space_group": "Fd-3m", "share_of_atoms": 0.094, "formation_energy_eV_per_atom": -0.488, "structure_is_from": "the Materials Project"}], "energy_above_that_mixture_meV_per_atom": 20}, "structure": {"cell": {"a": 7.23, "c": 3.349}, "sites": [["Sc", "3f", 0.4204, 0, 0], ["Ni", "2d", "1/3", "2/3", 0.5], ["In", "3g", 0.7585, 0, 0.5]], "relaxed_in": "r²SCAN", "before_relaxation": {"source": "a calculated one from the Alexandria database", "space_group": "P-62m", "cell": {"a": 7.263, "c": 3.395}, "sites": [["Sc", "3f", 0.4195, 0, 0], ["Ni", "2d", "1/3", "2/3", 0.5], ["In", "3g", 0.7586, 0, 0.5]]}}, "notes_on_the_results": {"notes": ["The relaxed crystal is itself among the listed phases, one from Alexandria.", "No lower state came from starting with parallel or opposed spins."]}, "run_times": {"relaxation_and_ground_state": ["The learned potential PET-OMat, first guess at the structure, which DFT may not use (8 atoms): 7 s on 4 vCPUs (AMD EPYC).", "r²SCAN single point, 14 runs: from 5 s (8 atoms, 275 k-points, light settings) to 82 s (16 atoms, 216 k-points, spin-polarised, light settings) on 4 vCPUs, summing to 6.6 min.", "r²SCAN relaxation, 2 runs (8 atoms): 19 s (275 k-points, 5 steps) and 22 s (735 k-points, 4 steps) on 4 vCPUs.", "r²SCAN single point with band energies (8 atoms, 432 k-points, bands at 144 k-points): 38 s on 4 vCPUs (Intel Xeon Platinum 8488C).", "Together these used 32 vCPU-minutes."]}}